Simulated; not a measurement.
{"formula": "SmTiGe", "space_group": "I4/mmm", "property": "magnetic ground state among collinear orders", "method": {"name": "r²SCAN", "program": "our DFT code", "known_error": "On metals with no moment on V to Ni or in an f shell in our tests, it told rightly whether a magnet has a net moment or is an antiferromagnet in 4 of 7, gave moments to 7 of 18 that have no magnetic order, and made weak magnets' moments several times too large. Its competing phases and elements may have used one too. Put on one zero, their energies agreed within 0.13 meV per atom in nine of ten, but about one magnetic run in fifty ended in another state."}, "notes": ["The moments are spins alone, and a site's is that within a sphere whose radius is about 0.4 of its atom's shortest bond.", "The polarisation is averaged over about 0.1 eV.", "Sm is calculated as trivalent, with its 4f electrons held in the core, so their moment and levels are left out. Its PAW file is pslibrary's, regenerated with an added f projector that was set by agreement with VASP.", "r²SCAN can give a metal moments that are too large, or that the real one lacks, and can choose the wrong order."], "caution": "Some of these results are doubtful; see the notes after them.", "structure": {"cell": {"a": 4.106, "c": 15.7}, "sites": [["Sm", "4e", 0, 0, 0.1742], ["Ti", "4c", 0, 0.5, 0], ["Ge", "4e", 0, 0, 0.3808]], "relaxed_in": "r²SCAN", "starting_structure": "a measured one from the Crystallography Open Database"}, "values": {"magnetic_order_without_4f_moments": "ferromagnetic", "kind_of_order_is_decided_in_this_method": true, "net_moment_without_4f_moments_μB_per_formula_unit": 1.96, "magnetisation_without_4f_moments_T": 0.34, "site_moments_without_4f_moments_μB": {"Sm": 0.24, "Ti": 1.03, "Ge": -0.09}, "spin_polarisation_at_fermi_level_percent_without_4f_moments": 31, "list_of_orders": [{"order": "parallel spins", "energy_meV_per_magnetic_atom": 0}, {"order": "spins opposed in none of the Ti–Ti pairs at 2.90 Å and half at 7.85 Å", "energy_meV_per_magnetic_atom": 54}, {"order": "spins opposed in half of the Ti–Ti pairs at 2.90 Å and half at 7.85 Å (0.6 to 1.0 μB on Ti)", "energy_meV_per_magnetic_atom": 106}, {"order": "spins opposed in none of the Ti–Ti pairs at 2.90 Å and all at 7.85 Å", "energy_meV_per_magnetic_atom": 107}]}, "ground_state": {"method": "r²SCAN", "program": "our DFT code", "energy_above_hull_meV_per_atom": 0}, "notes_on_the_results": {"notes": ["By their coarse meshes of k-points, the list's energies can be several meV off.", "This is the lowest state found from ten collinear starts. The list's distances and energies, per Ti, are from rougher runs with fewer k-points, on the structure relaxed from parallel spins. With the two compared states relaxed and with the full k-points, the best other state of short period lies 100 meV per Ti higher. An order that turns over less often, as with two layers up and two down, lies closer to parallel spins, at +49 meV per Ti with the full k-points, but isn't counted as the best other state. The list leaves out further states, from +165 up."]}}